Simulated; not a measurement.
{"formula": "Sr4Cu3Si", "space_group": "Pmm2", "property": "electric field gradients and quadrupole couplings", "method": {"name": "r²SCAN", "program": "dft", "known_error": "In our tests on 74 crystals, none a known magnet or with a U, 83 quadrupole couplings lay typically 10% from the measured ones, but small ones can be far off, and in four salts with nearly degenerate d orbitals Fe's Mössbauer splittings were mostly 1.6 to 3 times too large."}, "notes": ["The gradients are for atoms at rest. Vzz is the tensor's principal value of largest size. A coupling is the size of eQVzz/h, for the isotope's tabulated quadrupole moment Q (Stone, IAEA, INDC(NDS)-0833, 2021). A site's number counts its element's sites in the structure's order.", "The gradients are those of the magnetic state, whose order, uneven filling of the orbitals or slight distortion can give a site a gradient or an asymmetry that the structure's symmetry forbids. Where it makes a site's atoms differ, the largest is given. An NQR line leaves out the hyperfine field of that order, which would split it."], "caution": "Some of these results are doubtful; see the notes after them.", "values": {"sites": {"Sr1": {"Vzz_1e21_V_per_m2": 3.57, "asymmetry": 0.6, "isotope": "87Sr", "quadrupole_coupling_size_MHz": 26.3, "highest_NQR_line_MHz": 4.26}, "Sr2": {"Vzz_1e21_V_per_m2": -4.82, "asymmetry": 0.24, "isotope": "87Sr", "quadrupole_coupling_size_MHz": 35.5, "highest_NQR_line_MHz": 5.9}, "Sr3": {"Vzz_1e21_V_per_m2": 2.1, "asymmetry": 0.96, "isotope": "87Sr", "quadrupole_coupling_size_MHz": 15.5, "highest_NQR_line_MHz": 2.38}, "Sr4": {"Vzz_1e21_V_per_m2": 1.68, "asymmetry": 0.91, "isotope": "87Sr", "quadrupole_coupling_size_MHz": 12.4, "highest_NQR_line_MHz": 1.92}, "Cu1": {"Vzz_1e21_V_per_m2": -2.98, "asymmetry": 0.86, "Vzz_axis": "along a", "isotope": "63Cu", "quadrupole_coupling_size_MHz": 15.8, "highest_NQR_line_MHz": 8.84}, "Cu2": {"Vzz_1e21_V_per_m2": -7.46, "asymmetry": 0.21, "Vzz_axis": "along a", "isotope": "63Cu", "quadrupole_coupling_size_MHz": 39.7, "highest_NQR_line_MHz": 20.0}, "Cu3": {"Vzz_1e21_V_per_m2": -3.12, "asymmetry": 0.77, "Vzz_axis": "along a", "isotope": "63Cu", "quadrupole_coupling_size_MHz": 16.6, "highest_NQR_line_MHz": 9.09}, "Si": {"Vzz_1e21_V_per_m2": 2.71, "asymmetry": 0.14}}}, "structure": {"cell": {"a": 4.378, "b": 4.672, "c": 11.058}, "sites": [["Sr", "1a", 0, 0, 0], ["Sr", "1b", 0, 0.5, 0.4991], ["Sr", "1c", 0.5, 0, 0.7159], ["Sr", "1d", 0.5, 0.5, 0.2134], ["Cu", "1a", 0, 0, 0.3077], ["Cu", "1b", 0, 0.5, 0.8207], ["Cu", "1c", 0.5, 0, 0.4067], ["Si", "1d", 0.5, 0.5, 0.9069]], "relaxed_in": "r²SCAN", "starting_structure": "a calculated one from the Alexandria database"}, "ground_state": {"method": "r²SCAN", "program": "dft", "energy_above_hull_meV_per_atom": 57, "magnetic_order": "ferromagnetic", "kind_of_order_is_decided_in_this_method": false}, "notes_on_the_results": {"notes": ["By Löwdin's projections, Cu1's d orbitals hold 9.78 electrons, and dxy + dx²−y² − (dxz + dyz)/2 − dz² is +0.01, with z along the axis of Vzz; Cu2's d orbitals hold 9.73 electrons, and dxy + dx²−y² − (dxz + dyz)/2 − dz² is +0.07, with z along the axis of Vzz; Cu3's d orbitals hold 9.79 electrons, and dxy + dx²−y² − (dxz + dyz)/2 − dz² is +0.01, with z along the axis of Vzz. These counts move charge from anions to cations, so they compare only between sites with like neighbours, and to about 0.03 electron. A positive imbalance makes Vzz more positive, but uneven p orbitals, which aren't counted, often outweigh it.", "At Sr1, Sr2, Sr3, Sr4 and Si, a coarser mesh of k-points may change the gradient by up to a quarter, or by 0.04 × 10²¹ V/m² where it is small.", "Where the asymmetry is near 1, Vzz's sign and axis say little.", "The remaining notes are on the crystal's structure and ground state.", "The magnetic order is undecided, since no order with opposed spins was tried. DFT often gives a metal weak moments that the real one lacks, so this one's may not be real."]}, "run_times": {"this_property": ["r²SCAN single point with electric field gradients, 2 runs (8 atoms, spin-polarised): 1.9 min (800 k-points) and 3.1 min (1,800 k-points) on 16 vCPUs (AMD EPYC).", "r²SCAN single point (8 atoms, 384 k-points, spin-polarised): 73 s on 16 vCPUs (AMD EPYC).", "Together these used 99 vCPU-minutes."]}}